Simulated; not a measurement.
{"formula": "Gd2MoO6", "space_group": "I4_1/acd", "property": "magnetic ground state among collinear orders", "method": {"name": "r²SCAN", "program": "dft", "known_error": "On compounds whose moments are Gd's in our tests, it told rightly whether a magnet has a net moment or is an antiferromagnet in 74 of 88, and gave a net moment to 14 of the 68 antiferromagnets. Its competing phases and elements may have used one too. Put on one zero, their energies agreed within 0.13 meV per atom in nine of ten, but about one magnetic run in fifty ended in another state."}, "notes": ["The moments are spins alone, and a site's is that within a sphere whose radius is about 0.4 of its atom's shortest bond.", "The gap in r²SCAN is typically 20 to 30% too narrow, by our tests."], "caution": "Some of these results are doubtful; see the notes after them.", "values": {"magnetic_order": "antiferromagnetic", "kind_of_order_is_decided_in_this_method": true, "net_moment_μB_per_formula_unit": 0.0, "site_moments_μB": {"Gd": [6.85, -6.85]}, "list_of_orders": [{"order": "the ground state's order (spins opposed in all of the Gd–Gd pairs at 3.62 Å and all at 5.48 Å)", "energy_meV_per_magnetic_atom": -4.3}, {"order": "spins opposed in all of the Gd–Gd pairs at 3.62 Å and none at 5.48 Å", "energy_meV_per_magnetic_atom": -4.3}, {"order": "spins opposed in 3/4 of the Gd–Gd pairs at 3.62 Å and half at 5.48 Å", "energy_meV_per_magnetic_atom": -3.4}, {"order": "spins opposed in 3/4 of the Gd–Gd pairs at 3.62 Å and 3/4 at 5.48 Å", "energy_meV_per_magnetic_atom": -3.3}, {"order": "parallel spins", "energy_meV_per_magnetic_atom": 0}]}, "structure": {"origin_choice": 2, "cell": {"a": 5.548, "c": 31.24}, "sites": [["Gd", "16d", 0, 0.25, 0.0373], ["Mo", "8a", 0, 0.25, 0.375], ["O", "16e", 0.2427, 0, 0.25], ["O", "32g", 0.1722, 0.0741, 0.8382]], "relaxed_in": "r²SCAN", "starting_structure": "a guess, made by putting other elements into another crystal's structure, and relaxing or resizing it with learned potentials"}, "ground_state": {"method": "r²SCAN", "program": "dft", "energy_above_hull_meV_per_atom": 9}, "notes_on_the_results": {"notes": ["By their coarse meshes of k-points, the list's energies can be several meV off.", "The crystal lies 9 meV per atom above another structure of this formula, one from the Materials Project in space group C2/c.", "Spins are opposed in all of the Gd–Gd pairs at 3.62 Å and in none at 3.92 Å. The spins form alternating (001) layers, 2.3 to 5.5 Å apart.", "This is the lowest state found from 29 collinear starts. The list's distances and energies, per Gd, are from rougher runs with fewer k-points, on the structure relaxed from parallel spins. With the full k-points, and relaxed only where that promised a gain, this state lies 4.3 meV per Gd below parallel spins. Relaxing this order promised next to no gain, so its structure is the one to which the parallel start relaxed. The list leaves out further states, from −3.3 up."]}}